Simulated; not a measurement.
{"formula": "La3Y", "space_group": "R-3m", "property": "plasma frequency and Fermi velocity", "method": {"name": "r²SCAN", "program": "The DFT code and BoltzTraP2 26.3.1", "known_error": "In our tests on 28 metals, its plasma frequencies missed the measured ones by 13% in the median and were mostly too high, most of all in the magnets Fe and FeSn, at 1.7 and 2.6 times the measured."}, "notes": ["BoltzTraP2 interpolated the bands from 564 irreducible k-points. The sums over the Fermi surface are at 300 K, without spin–orbit coupling. The plasma frequency is Drude's, unscreened. All electrons are taken to have one mean free path λ, which isn't calculated. Correlations that make electrons heavier are left out.", "These are the figures of the magnetic order that is given, and can change much with that order.", "The remaining notes are on the crystal's structure and ground state.", "r²SCAN can give a metal moments that are too large, or that the real one lacks, and can choose the wrong order."], "structure": {"cell": {"a": 3.766, "c": 36.443}, "sites": [["La", "3a", 0, 0, 0], ["La", "6c", 0, 0, 0.2489], ["Y", "3b", 0, 0, 0.5]], "relaxed_in": "r²SCAN", "starting_structure": "a calculated one from the Alexandria database"}, "values": {"plasma_frequency_eV": 2.82, "rms_fermi_velocity_1e5_m_per_s": 3.21, "resistivity_times_mean_free_path_1e-16_ohm_m2": 21.4, "lowest_plasma_frequency_eV": 2.26, "highest_plasma_frequency_eV": 3.07, "resistivity_times_mean_free_path_along_best_axis_1e-16_ohm_m2": 18.1, "resistivity_times_mean_free_path_along_worst_axis_1e-16_ohm_m2": 33.7}, "ground_state": {"method": "r²SCAN", "program": "dft", "energy_above_hull_meV_per_atom": 4, "magnetic_order": "antiferromagnetic"}, "notes_on_the_results": {"notes": ["The plasma frequency is 3.07 eV in the ab plane and 2.26 along c, with a root mean square of 2.82. On their own k-mesh, these sums have 1.10 states per eV and atom at the Fermi level.", "The resistivity times λ is 18.1 × 10⁻¹⁶ Ω m² in the ab plane and 33.7 along c, with a harmonic mean of 21.4."]}, "run_times": {"this_property": ["r²SCAN single point with band energies, 7 runs (8 atoms, 338 k-points, spin-polarised): from 38 s (bands at 40 k-points) to 1.9 min (bands at 320 k-points) on 16 vCPUs (Intel Xeon), summing to 9.3 min.", "BoltzTraP2, band interpolation and Boltzmann transport, 4 runs (8 atoms, 18 bands): from 5 s (40 irreducible k-points) to 7 s (564 irreducible k-points) on 4 vCPUs (Intel Xeon), summing to 23 s.", "Together these used 2.5 vCPU-hours."]}}